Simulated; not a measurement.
{"formula": "Ba4MgSi2N6", "space_group": "Fddd", "property": "electronic permittivity and Born charges", "method": {"name": "HSE06 perturbation theory, with the ions held, on the structure from r²SCAN", "program": "dft", "known_error": "In our tests of HSE06 on 19 crystals without moments, the electronic permittivity was typically 2% from the measured one, and at worst 35% too low."}, "notes": ["Those differ slightly, which adds to the error of any difference between the runs, and can by itself fail a check.", "The indices and the reflectance, at normal incidence, hold well below the gap and above the vibrations, and the polarisability is by Clausius and Mossotti's relation. A single permittivity is a mean over directions, and the single index and the reflectance follow from the mean electronic permittivity. The principal indices are listed lowest first, and the birefringence is their spread.", "Tensors have x along a and y in the plane of a and b, and a Born tensor is that of the atom at its site's listed position, with a row for each direction of the field. An element's sites are numbered in the structure's order.", "The structure's stability wasn't tested in HSE06.", "The remaining notes are on the crystal's structure and ground state.", "The gap in r²SCAN is typically 20 to 30% too narrow, by our tests."], "caution": "Some of these results are doubtful; see the notes after them.", "values": {"electronic_permittivity": 5.06, "refractive_index": 2.25, "principal_refractive_indices": [2.209, 2.262, 2.276], "birefringence": 0.067, "reflectance_below_the_gap": 0.148, "electronic_polarisability_Å3_per_formula_unit": 31.4, "electronic_permittivity_tensor": [[5.12, 0, 0], [0, 4.88, 0], [0, 0, 5.18]], "born_charges_e": [{"site": "Ba1", "mean": 2.81, "tensor": [[2.75, 0.25, 0], [0.32, 2.78, 0], [0, 0, 2.9]]}, {"site": "Ba2", "mean": 2.65, "tensor": [[2.51, 0.17, 0], [0.24, 2.76, 0], [0, 0, 2.68]]}, {"site": "Mg", "mean": 1.67, "tensor": [[2.47, 0, 0], [0, 0.71, 0], [0, 0, 1.84]]}, {"site": "Si", "mean": 2.51, "tensor": [[3.45, 0, 0], [0, 1.47, 0.17], [0, 0.07, 2.61]]}, {"site": "N1", "mean": -2.9, "tensor": [[-3.39, 0, 0.08], [0, -2.87, 0], [0.05, 0, -2.43]]}, {"site": "N2", "mean": -2.95, "tensor": [[-3.28, 0, 0.65], [-0.03, -2.24, 0.08], [0.66, 0.11, -3.34]]}]}, "structure": {"origin_choice": 2, "cell": {"a": 7.89, "b": 11.363, "c": 20.414}, "sites": [["Ba", "16g", 0.125, 0.125, 0.2938], ["Ba", "16g", 0.125, 0.125, 0.4749], ["Mg", "8a", 0.125, 0.125, 0.125], ["Si", "16e", 0.4671, 0.125, 0.125], ["N", "16f", 0.125, 0.5099, 0.125], ["N", "32h", 0.0855, 0.3705, 0.4431]], "relaxed_in": "r²SCAN", "starting_structure": "a calculated one from the Materials Project"}, "ground_state": {"method": "r²SCAN", "program": "dft", "energy_above_hull_meV_per_atom": 0, "magnetic_order": "none"}, "notes_on_the_results": {"notes": ["The field's k-mesh was a little too coarse. So HSE06's response is corrected by two thirds of the change that r²SCAN shows from that mesh to a converged one, since HSE06's electronic permittivity changed by about that share in our tests. Uncorrected, the mean electronic permittivity is 4.99."]}, "run_times": {"this_property": ["HSE06 single point (26 atoms, 15 k-points): 16 s on 16 vCPUs (AMD EPYC).", "HSE06 DFPT permittivity and Born charges with their ground state (26 atoms, 15 k-points): 18 min on 32 vCPUs (AMD EPYC).", "r²SCAN DFPT permittivity and Born charges with their ground state (26 atoms, 15 k-points): 1.7 min on 16 vCPUs (AMD EPYC).", "r²SCAN DFPT permittivity and Born charges with their ground state (26 atoms, 45 k-points, further k-points of its own for the field's response): 27 s on 16 vCPUs (AMD EPYC).", "Together these used 10 vCPU-hours."]}}